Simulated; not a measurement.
{"formula": "La2Rh4InGe3", "space_group": "P-4m2", "property": "Bader charges", "method": {"name": "r²SCAN, with Bader's analysis of the density", "program": "our DFT code", "known_error": "In our tests on over 100 crystals, our DFT code's and VASP's mean charges of an element differed by 0.01 e in the median, and by about 0.3 e at most, in perchlorates, where our DFT code's match a calculation with all the electrons."}, "notes": ["Sites are numbered by element in the order of the structure's list, and are given only where an element's atoms differ by 0.05 e or more.", "A Bader charge is not an oxidation state: in a salt it's usually smaller, and in an alloy it also counts how the atoms share the space.", "Our own script averages the atoms' charges, and gives any maximum of the density on a bond between two like atoms of a non-metal or metalloid to those atoms.", "Electrons between the atoms, as in an electride, count as an atom's unless the density has a maximum there."], "structure": {"cell": {"a": 4.286, "c": 10.502}, "sites": [["La", "2g", 0, 0.5, 0.2465], ["Rh", "1a", 0, 0, 0], ["Rh", "1b", 0.5, 0.5, 0], ["Rh", "2g", 0, 0.5, 0.6456], ["In", "1c", 0.5, 0.5, 0.5], ["Ge", "1d", 0, 0, 0.5], ["Ge", "2g", 0, 0.5, 0.878]], "relaxed_in": "r²SCAN", "starting_structure": "a calculated one from the Alexandria database"}, "values": {"mean_charges_e": {"La": 1.6, "Rh": -0.84, "In": 0.37, "Ge": -0.07}, "charges_of_unlike_sites_e": {"Rh1": -0.64, "Rh2": -0.65, "Rh3": -1.04, "Ge1": -0.2, "Ge2": 0.0}, "mean_basin_volumes_Å3": {"La": 21.1, "Rh": 20.4, "In": 17.9, "Ge": 17.0}}, "ground_state": {"method": "r²SCAN", "program": "our DFT code", "energy_above_hull_meV_per_atom": 34, "magnetic_order": "none"}, "run_times": {"this_property": ["Our DFT code, r²SCAN single point with Bader charges (10 atoms, 432 k-points): 43 s on 4 vCPUs (AMD EPYC)."]}}